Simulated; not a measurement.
{"formula": "Nb2CAs", "space_group": "P6_3/mmc", "property": "the optical frequencies, with the atoms that move in each", "method": {"name": "lattice dynamics at Γ, starting from the crystal as relaxed in vdW-DF3-opt2", "program": "VASP 6.6.1", "run_in": "vdW-DF3-opt2", "as_run": ["VASP calculated the vibrations at Γ from displacements in vdW-DF3-opt2, for the relaxed crystal."], "in_general": "The harmonic frequencies at the zone centre of the primitive cell are calculated in the ground state's own method and magnetic order, for a metal or an insulator. They leave out the longitudinal shift, anharmonicity and the rest of the zone, so they can't show that a crystal is stable. Against 15 or more crystals' measurements, r²SCAN's and HSE06's highest frequency was typically 2 or 3% off, more if soft. Our DFT code gives the force constants, or VASP the forces on displaced atoms, from which our own scripts take them. The scripts impose the crystal's symmetry and the acoustic sum rule, and find the modes."}, "notes": ["VASP calculated the vibrations at Γ from displacements in vdW-DF3-opt2, for the relaxed crystal."], "structure": {"cell": {"a": 3.323, "c": 11.933}, "sites": [["Nb", "4f", "1/3", "2/3", 0.5943], ["C", "2a", 0, 0, 0], ["As", "2c", "1/3", "2/3", 0.25]], "relaxed_in": "vdW-DF3-opt2", "starting_structure": "a calculated one from the Materials Project"}, "values": {"lowest_optical_vibration_at_Γ_in_cm⁻¹": 113, "highest_vibration_at_Γ_without_the_longitudinal_shift_in_cm⁻¹": 615}, "notes_on_the_results": {"notes": ["Optical vibrations at Γ in cm⁻¹, each with the element that has the largest share of its kinetic energy: 113 (×2, 94% Nb), 133 (×2, 67% As), 151 (97% Nb), 189 (62% As), 198 (×2, 100% Nb), 201 (×2, 73% As), 233 (×2, 67% Nb), 257 (71% As), 274 (100% Nb), 289 (62% Nb), 536 (96% C), 538 (97% C), 606 (×2, 94% C), 615 (×2, 94% C).", "Each element's frequency in cm⁻¹, if one of its atoms moved in every primitive cell, all in step, with the other atoms held, as a root mean square over sites and directions: Nb 203, C 572 and As 193. That leaves out the forces between an atom and its own copies, the nearest 3.3 Å away, so an atom that moved alone could be far faster. The root mean square of all the frequencies at Γ, with the three acoustic ones as zero, is 334 cm⁻¹."]}, "run_times": {"this_calculation": ["VASP, vdW-DF3-opt2 forces in one displaced cell for Γ phonons, 5 runs (8 atoms, 1,125 k-points): 3.4 to 10 min each on 16 vCPUs, summing to 40 min."]}}